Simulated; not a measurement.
{"formula": "Sr3Fe2O5Cl2", "space_group": "I4/mmm", "property": "magnetic ordering temperature, exchange couplings and magnons", "method": {"name": "r²SCAN linear response, with a classical Monte Carlo", "program": "The DFT code and UppASD 6.0.2", "known_error": "On insulators it came within a fifth of the measured ordering temperature for 10 of 16 in our first test, but within a quarter for only 3 of 11 in a second, where it gave 0.5 to 5 times the measured one."}, "notes": ["The spins are turned slightly, with all the electrons free to relax, and the energy is mapped on E = −Σ J e·e over pairs of unit vectors, so a positive J favours parallel spins.", "The magnons are from linear spin-wave theory without anisotropy.", "The response is on a k-mesh of 60 points, with 252 empty bands and a smearing of 0.05 eV.", "The response leaves out the U with which the crystal was relaxed.", "The Curie–Weiss temperature is much rougher than an ordering temperature, and can have the wrong sign where couplings compete.", "A coupling's neighbours are the number of such pairs that an atom of its first site has, on average.", "With the same couplings, quantum spins S would have mean-field and Curie–Weiss temperatures (S + 1)/S times as large as these classical ones.", "For Cr, Mn, Fe and Ni, r²SCAN's couplings are about 1.1 to 1.7 times too strong (judging by Alaei et al., arXiv:2504.15764). Classical spins order too low, which partly hides that in the temperature.", "The remaining notes are on the crystal's structure and ground state.", "In our tests on oxides, the gap in r²SCAN with a U missed measured ones by 0.5 eV on average, and was about as often too wide as too narrow.", "r²SCAN+U can choose the wrong magnetic order, or give one to a crystal that really has none."], "caution": "Some of these results are doubtful; see the notes after them.", "values": {"neel_temperature_K": 550, "mean_field_temperature_K": 1160, "curie_weiss_temperature_K": -1180, "model_keeps_the_order": true, "magnon_bandwidth_meV": 128, "fastest_magnon_speed_km_per_s": 46, "slowest_magnon_speed_km_per_s": 0.8, "mean_spins_with_what_they_induce_μB": {"Fe": 4.61}, "chief_couplings": [{"pair": "Fe–Fe", "distance_Å": 3.76, "neighbours": 1, "spins": "opposed", "J_meV": -111.8}, {"pair": "Fe–Fe", "distance_Å": 3.95, "neighbours": 4, "spins": "opposed", "J_meV": -47.2}, {"pair": "Fe–Fe", "distance_Å": 5.45, "neighbours": 4, "spins": "parallel", "J_meV": -2.8}, {"pair": "Fe–Fe", "distance_Å": 5.59, "neighbours": 4, "spins": "parallel", "J_meV": 1.0}]}, "structure": {"cell": {"a": 3.953, "c": 23.923}, "sites": [["Sr", "2a", 0, 0, 0], ["Sr", "4e", 0, 0, 0.1559], ["Fe", "4e", 0, 0, 0.4215], ["O", "2b", 0, 0, 0.5], ["O", "8g", 0, 0.5, 0.0894], ["Cl", "4e", 0, 0, 0.2959]], "relaxed_in": "r²SCAN+U (U = 2.5 eV on Fe)", "starting_structure": "a measured one from the Crystallography Open Database"}, "measured": ["The measured magnetic order is antiferromagnetic, in a G-type pattern, down to 17 K, by neutron diffraction, on a powder (Knee et al., Solid State Sciences, 2004).", "The measured Néel temperature is 590 K, by neutron diffraction, on a powder (Knee et al., Solid State Sciences, 2004).", "A real order can be non-collinear, or repeat over a longer distance than any of the few arrangements that are calculated."], "ground_state": {"method": "r²SCAN+U", "program": "dft", "energy_above_hull_meV_per_atom": 0, "magnetic_order": "antiferromagnetic"}, "notes_on_the_results": {"notes": ["In this calculation it is an insulator.", "All of one atom's couplings add up to: Fe +299 meV. In such a sum each counts as positive where it favours this order. The model fades them out between 7 and 14 Å, and each sum is of the faded ones, though the chief couplings are given whole. In the model, parallel spins lie 302 meV per spin above this order, with the structure held.", "In the model this order is stable against every small turn, so no spiral, canting or other order lies lower.", "In one direction its order has next to no stiffness, since its layers or chains are hardly coupled or since couplings cancel, and a lone layer or chain of such spins never quite orders. So the Monte Carlo's figure is only an estimate: the temperature at which the order spreads across the finite sample that was simulated, or across one of its layers. Whether and where the real crystal orders would depend on its anisotropy and on quantum fluctuations, which are left out."]}, "run_times": {"this_property": ["r²SCAN single point (24 atoms, 48 k-points, spin-polarised, light settings): 10 s on 16 vCPUs (AMD EPYC).", "r²SCAN single point with exchange couplings (24 atoms, 60 k-points, spin-polarised): 5.1 min on 16 vCPUs (AMD EPYC).", "UppASD, classical Heisenberg Monte Carlo temperature scan with the model's ground state and spin waves (4 spins and 242 couplings per cell, supercells of some thousands of spins): 61 s on 16 vCPUs (AMD EPYC).", "Together these used 1.7 vCPU-hours."]}}